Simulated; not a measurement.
{"formula": "BaBiO3", "space_group": "C2/m", "property": "point defect", "of": {"defect": "N on O's site", "site": ["O", "8j", 0.0396, 0.2577, 0.3011]}, "method": {"name": "HSE06 supercell at one k-point, with the atoms held where r²SCAN left them after a search in PBEsol, and corrected for its size", "program": "VASP 6.6.1, with our DFT code for the band gap and the permittivities, and pydefect 0.10.1 for the correction", "known_error": "Only two deep acceptors' levels were checked, which were 0.06 and 0.13 eV deeper than measured."}, "notes": ["Only the nearest neighbours are listed, so longer bonds may be left out."], "caution": "Some of these results are doubtful; see the notes after them.", "structure": {"cell": {"a": 10.641, "b": 6.15, "c": 6.207, "beta": 125.33}, "sites": [["Ba", "4i", 0.2489, 0, 0.7425], ["Bi", "2a", 0, 0, 0], ["Bi", "2d", 0, 0.5, 0.5], ["O", "4i", 0.2606, 0, 0.1886], ["O", "8j", 0.0396, 0.2577, 0.3011]], "relaxed_in": "r²SCAN", "starting_structure": "a measured one from the Crystallography Open Database"}, "values": {"host_band_gap_eV": 0.68, "stable_charges": [1, -1], "further_charges_may_be_stable": true, "transition_levels": [{"charges": "+1/-1", "above_valence_band_eV": 0.55, "below_conduction_band_eV": 0.13}]}, "ground_state": {"method": "r²SCAN", "program": "our DFT code", "energy_above_hull_meV_per_atom": 0, "magnetic_order": "none"}, "notes_on_the_results": {"notes": ["Charges from +1 to −1 were calculated, in a supercell of 60 atoms whose images lie 10.6 Å apart. There, at one mean-value k-point, away from Γ, VASP relaxed seven defect structures with PBEsol, and then, with r²SCAN, the best at each charge that the defect held. A relaxation stops, often at its first step in the second functional, once it is predicted to gain under 4 meV more in the first or 8 meV in the second, and that gain is counted. One that runs out of steps may have up to 50 meV left. The size correction (after Kumagai and Oba) uses a static permittivity of 30 to 40 by axis. Of two sites it is on the one that is lowest at a charge of −1, by 0.04 eV in PBEsol. Its other charges were started only there, and on another site its levels may differ.", "VASP then ran HSE06 on three of the defect's structures and on the perfect cell, with the atoms held. Those are the states that were stable in r²SCAN or might become so, and the hybrid hasn't tested any other charge. The valence-band top is the perfect cell's highest level, moved by r²SCAN's step from its k-point to the true top, and the gap of 0.7 eV is HSE06's by our DFT code. These values leave out spin–orbit coupling, which narrows the ground state's gap by 0.07 eV.", "As the Fermi level rises through the gap, the defect's charge goes from +1 to −1. (+1/−1) lies 0.55 eV above the valence-band top and 0.13 eV below the conduction-band bottom. It takes more than one electron at once, but there the charge 0 lies 0.09 eV higher, so near that a negative U isn't shown.", "Counting from the valence-band top, the study from r²SCAN's energies, in the same gap, has (+1/0) not settled.", "At a charge of −1, it has 2 Bi at 2.11 to 2.19 Å, where O had 2 Bi at 2.13 to 2.30 Å. At a charge of +1, it has 2 Bi at 2.15 Å, where O had 2 Bi at 2.13 to 2.30 Å.", "At a charge of +1 at least one starting structure didn't settle, or rearranged the whole cell, and is left out. Not every starting structure settled in the search for a distortion that traps an electron at a charge of +1, so a lower state at a charge of 0 may have been missed.", "The remaining notes are on the crystal's structure and ground state.", "In r²SCAN, a gap as narrow as this crystal's is often half the real one, or less."]}, "run_times": {"this_property": ["Our DFT code, r²SCAN single point, 2 runs (10 atoms): 8 s (60 k-points) and 32 s (6×6×6 k-mesh) on 4 vCPUs (Intel Xeon).", "Our DFT code, HSE06 single point with band energies (10 atoms, 105 k-points, bands at 7 k-points): 82 s on 16 vCPUs (AMD EPYC).", "Our DFT code, r²SCAN single point with band energies (10 atoms, 5×5×5 k-mesh, bands at 4 k-points): 23 s on 4 vCPUs (Intel Xeon).", "Our DFT code, r²SCAN DFPT Γ-point phonons, permittivity and Born charges with their ground state (10 atoms, 5×5×5 k-mesh, 7×7×7 k-mesh for the density and further k-points of its own for the field's response): 50 s on 16 vCPUs (AMD EPYC).", "pydefect, finite-size charge corrections, 9 runs: 2 s each on 4 vCPUs, summing to 18 s.", "Its runs, timed or not, include those on the perfect crystal, and the semilocal search for the defect's structures."]}}